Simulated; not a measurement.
{"formula": "La3PoI7", "space_group": "P3m1", "property": "relaxed structure and formation energy", "method": {"name": "r²SCAN+rVV10", "program": "our DFT code", "known_error": "On layered crystals in our tests, it missed measured formation enthalpies by 0.08 eV per atom and volumes by 1.9% on average."}, "notes": ["A learned potential took the relaxation's first steps, and DFT finished it. No distortion of lower symmetry was looked for, except any that an order of spins or orbitals brings, so the crystal may be unstable against one.", "The values with spin–orbit coupling rest on a further run, with no atom moved. All the others leave it out. In our tests on six compounds, our DFT code and VASP differed by 0.01 eV per atom on average in the coupling's effect on the formation energy.", "The hull is built from a list of measured and predicted phases of these elements, in the same method. Most of those were relaxed by a learned potential and then loosely by DFT, which in a few left the potential's cell as it was.", "Without spin–orbit coupling, which lowers free atoms of Tl, Pb, Bi and Po, the cohesive energy is too high.", "The density takes Po's mass number as 209.", "A label such as I1 counts that element's sites, in the structure's order.", "Our list of phases has no other structure of this formula, so none was compared.", "Nearly all the compounds of Po from which the hull is built are copies of like elements' compounds, so a missing competing phase is likelier than usual.", "Polonium has no stable isotope, so this crystal is radioactive.", "Without spin–orbit coupling, the gap in r²SCAN+rVV10 of a compound of Pb, Bi or Po can be far wider than the real one, as it is in PbTe and Bi₂Te₃.", "With spin–orbit coupling a gap in r²SCAN+rVV10 is usually too narrow, so it needn't be nearer the real one than the gap without."], "structure": {"cell": {"a": 9.187, "c": 6.974}, "sites": [["La", "3d", 0.1626, 0.8374, 0], ["Po", "1a", 0, 0, 0.2672], ["I", "1b", "1/3", "2/3", 0.7285], ["I", "3d", 0.4976, 0.5024, 0.2483], ["I", "3d", 0.8333, 0.1667, 0.7409]], "relaxed_in": "r²SCAN+rVV10", "before_relaxation": {"source": "a guess, made by putting other elements into another crystal's structure, with its cell estimated from like compounds, by learned potentials and a fit to DFT's volumes", "space_group": "P3m1", "cell": {"a": 9.407, "c": 7.5}, "sites": [["La", "3d", 0.1612, 0.8388, 0], ["Po", "1a", 0, 0, 0.2412], ["I", "1b", "1/3", "2/3", 0.7567], ["I", "3d", 0.4949, 0.5051, 0.2266], ["I", "3d", 0.8374, 0.1626, 0.7579]]}}, "values": {"formation_energy_eV_per_atom": -1.649, "energy_above_hull_meV_per_atom": 91, "cohesive_energy_eV_per_atom": 3.95, "band_gap_eV": 2.52, "gap_is_direct": true, "least_direct_gap_eV": 2.52, "density_g_per_cm3": 4.93, "volume_Å3_per_atom": 46.34, "magnetic_order": "none", "formation_energy_with_spin_orbit_eV_per_atom": -1.621, "band_gap_with_spin_orbit_eV": 2.09, "least_direct_gap_with_spin_orbit_eV": 2.11, "dimensions_of_bonding": 2, "is_polar": true, "nearest_neighbours_Å": {"La–I": 3.18, "La–Po": 3.19}, "neighbours": {"La": "5 I (4 at 3.18 and 1 at 3.31 Å) and 1 Po at 3.19 Å", "Po": "3 La at 3.19 Å", "I1": "3 La at 3.31 Å", "I2": "2 La at 3.18 Å (95° apart)", "I3": "2 La at 3.18 Å (89° apart)"}, "lowest_mixture_of_other_formulas": [{"formula": "LaI3", "space_group": "Cmcm", "share_of_atoms": 0.849, "formation_energy_eV_per_atom": -1.773, "structure_is_from": "the Materials Project"}, {"formula": "La2Po3", "space_group": "Pnma", "share_of_atoms": 0.151, "formation_energy_eV_per_atom": -1.559, "structure_is_by_analogy": true}], "energy_above_that_mixture_meV_per_atom": 91}, "notes_on_the_results": {"notes": ["Through its 5 I, La shares edges with 2 La, and corners with 2 La (La–I–La 89°). That count leaves out Po.", "The strongest bonds, judged by their lengths, form layers, and the shortest contact between those is Po–I at 4.24 Å.", "The formation energy is relative to double hcp La, simple cubic Po and solid I₂.", "The relaxed crystal is itself among the listed phases, one built by analogy with a form of La₃TeI₇.", "No moments survive from a start with parallel spins.", "The band gap is direct, at Γ."]}, "run_times": {"relaxation_and_ground_state": ["The learned potential PET-MAD, first guess at the structure, which DFT may not use (11 atoms): 11 s on 4 vCPUs (AMD EPYC).", "Our DFT code, r²SCAN+rVV10 single point, 2 runs (11 atoms): 60 s (18 k-points) and 3.2 min (36 k-points, spin-polarised) on 4 vCPUs (Intel Xeon).", "Our DFT code, r²SCAN+rVV10 relaxation, 2 runs (11 atoms): 79 s (96 k-points, 2 steps) and 5.8 min (36 k-points, 12 steps) on 16 vCPUs (Intel Xeon).", "Our DFT code, r²SCAN+rVV10 single point with band energies (11 atoms, 36 k-points, bands at 50 k-points): 52 s on 16 vCPUs (Intel Xeon).", "Our DFT code, r²SCAN+rVV10 single point with band energies (11 atoms, 36 k-points, bands at 5 k-points): 93 s on 4 vCPUs (Intel Xeon).", "Our DFT code, r²SCAN+rVV10+SOC single point with band energies, 2 runs (11 atoms, 18 k-points): 1.8 min (bands at 10 k-points) and 7.9 min (with a search for the band edges over many further k-points) on 16 vCPUs (Intel Xeon).", "Together these used 5.1 vCPU-hours."]}}